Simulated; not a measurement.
{"formula": "BaMg2Al2", "space_group": "I4/mmm", "property": "orbital make-up of the electronic states", "method": {"name": "r²SCAN, with Löwdin's projections of the states", "program": "our DFT code", "known_error": "In our tests on 61 crystals, our DFT code and VASP agreed within 0.05 eV on a centre and 1 point on a share nine times in ten, but another choice of orbitals often changes a share by 10 to 60% of itself, and typically moves a centre by 0.1 eV, or by 0.3 for an early metal's d and 0.7 for a metal's p."}, "notes": ["Our DFT code projects the states on free atoms' orbitals, made orthogonal by Löwdin's method, and our own script averages over energy, so counts and shares are approximate.", "A shell's centre is the mean energy of the middle 80% of its filled states, over all its element's atoms, and its marks are the means around their 10% and 90% points. Its count includes its share of the bonds, so a formally empty shell has one too.", "Energies are from the Fermi level, and states are counted down to −17 eV. A shell may have gaps between its marks, so its centre is a mean and needn't be a level. Weight in a distant band can pull a mark far out, and the centre too.", "Densities of states are of both spins, and are converged to about 5%, except beside narrow peaks and in dips. Those at the Fermi level are averaged over about 0.1 eV, so beside a steep edge they take in its tail.", "The rest of the states lies in shells that aren't named, such as most elements' outer s, or in no orbital, as between the atoms. Most metals' empty p shells aren't projected on, so their neighbours' counts and shares take in part of that weight.", "The empty d shell of Ba is projected on for the shares, and not for the counts.", "The d shell of Ba is wide enough to take in part of the neighbours' states, so its weight at the Fermi level can be too high.", "These states are calculated without spin–orbit coupling, which would split Ba 5p."], "values": {"filled_shells": {"Ba 5p": {"electrons_per_atom": 6.0, "centre_eV": -13.47, "lower_mark_eV": -13.5, "upper_mark_eV": -13.2}, "Al 3p": {"electrons_per_atom": 3.2, "centre_eV": -1.47, "lower_mark_eV": -4.2, "upper_mark_eV": -0.3}}, "states_at_the_fermi_level_per_eV_per_atom": 0.46, "mean_states_per_eV_per_atom_in_ranges_from_the_fermi_level": {"−1.5 to 0 eV": 0.64, "−0.3 to 0 eV": 0.57, "0 to 0.3 eV": 0.44, "0 to 1.5 eV": 0.37}, "shares_at_the_fermi_level_percent": {"Al 3p": 61, "Ba 5d": 24, "the rest": 15}, "states_at_the_fermi_level_per_eV_per_atom_of_its_element": {"Ba 5d": 0.56, "Al 3p": 0.7}}, "structure": {"cell": {"a": 4.804, "c": 11.936}, "sites": [["Ba", "2a", 0, 0, 0], ["Mg", "4d", 0, 0.5, 0.25], ["Al", "4e", 0, 0, 0.3894]], "relaxed_in": "r²SCAN", "starting_structure": "a calculated one from the Open Quantum Materials Database"}, "ground_state": {"method": "r²SCAN", "program": "our DFT code", "energy_above_hull_meV_per_atom": 26, "magnetic_order": "none"}, "notes_on_the_results": {"notes": ["Within 1.5 eV of the Fermi level the density of states, per eV and atom and averaged over about 0.1 eV, is highest (1.02) at −0.50 eV. It stays above half of that from −1.03 to −0.08 eV. Within 1.5 eV of the Fermi level it is lowest (0.21) at +0.85 eV."]}, "run_times": {"this_property": ["Our DFT code, r²SCAN single point with density of states, 2 runs (5 atoms, 8×8×8 k-mesh, 15×15×15 k-mesh for the density of states): 27 to 28 s each on 4 vCPUs (AMD EPYC).", "Of these, the runs added for the analysis of the shells (methods run: r²SCAN) used 1.9 vCPU-minutes.", "Of these, the runs added for the analysis of the Fermi level (methods run: r²SCAN) used 1.8 vCPU-minutes.", "A calculation may also rest on runs that weren't added for it."]}}